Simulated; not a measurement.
{"formula": "Mg2Ni3O8", "space_group": "P6_3mc", "property": "refractive index and optical absorption", "method": {"name": "r²SCAN+U by independent particles, moved to HSE06's gap, without excitons, local fields, phonons or spin–orbit coupling", "program": "dft"}, "notes": ["The onsets share the error of HSE06's gap. In our tests on eight compounds of Cr, Fe, Co or Ni without moments, HSE06's gap was always wider than the measured one, by 0.5 to 2.3 eV, about as much as it lay above plain r²SCAN's.", "Coordinates of k are in the reciprocal axes of the conventional cell.", "The remaining notes are on the crystal's structure and ground state.", "In a compound of low-spin Fe, Co or Ni without moments, the gap in r²SCAN+U can be too wide as well as too narrow."], "caution": "Some of these results are doubtful; see the notes after them.", "structure": {"cell": {"a": 5.655, "c": 9.126}, "sites": [["Mg", "2b", "1/3", "2/3", 0], ["Mg", "2b", "1/3", "2/3", 0.3952], ["Ni", "6c", 0.1648, 0.8352, 0.6749], ["O", "2a", 0, 0, 0.0726], ["O", "2b", "1/3", "2/3", 0.78], ["O", "6c", 0.156, 0.844, 0.2798], ["O", "6c", 0.4814, 0.5186, 0.5591]], "relaxed_in": "r²SCAN+U (U = 2.4 eV on Ni)", "starting_structure": "a calculated one from the Alexandria database"}, "values": {"refractive_index_at_long_wavelengths": 2.63, "electronic_permittivity": 6.9, "refractive_index_at_589_nm": 3.01, "refractive_index_at_589_nm_by_polarisation": {"across c": 3.08, "along c": 2.84}, "birefringence_at_long_wavelengths": 0.234, "birefringence_at_589_nm": 0.242, "abbe_number": null, "onset_of_direct_absorption_at_1_per_μm_eV": 2.29, "onset_above_band_gap_eV": 0.23, "onset_of_direct_absorption_at_10_per_μm_eV": 2.59, "direct_absorption_at_589_nm_per_μm": 0, "efficiency_of_an_ideal_solar_cell_0.5_μm_thick_by_direct_absorption_percent": 14.6}, "ground_state": {"method": "r²SCAN+U", "program": "dft", "energy_above_hull_meV_per_atom": 115, "magnetic_order": "none"}, "notes_on_the_results": {"notes": ["The shift to HSE06's gap, of 1.30 eV, is probably set by d or f levels. It would then be false for the other transitions, and this spectrum far from the real one.", "Every transition is moved up by 1.30 eV, which makes the least direct gap 2.26 eV, as in HSE06. The band gap in HSE06 is 2.06 eV, and without phonons nothing is absorbed between the two.", "The transition across r²SCAN+U's least direct gap, at a point near k = (0.43, 0, 0), is weak: its Kane energy 2|p|²/m is 0.01 eV, as a mean over polarisations (0.02 across c and 0.00 along c). The first transition at that point whose mean Kane energy is 1 eV or more lies 2.10 eV higher.", "Some polarisation reaches 1 per μm at 2.28 eV, and at 2.40 eV all of them do, a spread of 0.13 eV. By axis, it is first reached at 2.28 eV across c and 2.40 eV along c.", "Up to 9 eV, the mean ε₂, smoothed by 0.1 eV, has peaks of 5.4 at 2.8 eV, 12 at 4.9 eV and 2.6 at 8.0 eV.", "The mean index rises by 0.4660 from 656 to 486 nm, for an Abbe number of 4.3, which doesn't count, since the crystal absorbs at or near those wavelengths.", "Sunlight (AM1.5G) offers 13.3 mA/cm² above the band gap of 2.06 eV, of which a film 500 nm thick on a mirror, with no reflection at its front, absorbs 9.1 by direct transitions. With only the radiative loss of a perfect absorber with that gap, a film's efficiency would be 14.6%. That is as uncertain as the absorption near the edge.", "The shift exceeds the gap that it corrects, so the strength of the absorption near the edge is uncertain.", "If this gap lies between the filled and the empty d levels of Ni, HSE06 may overstate it, since in pyrite it sets such levels over 1 eV farther apart than GW does (Zhang and Jiang, 2021, Front. Chem. 9, 747972). The onsets would then be too high, and the index too low.", "The remaining notes are on the crystal's structure and ground state.", "Another structure of this formula, one from the Materials Project in space group C2/m, lies 41 meV per atom below the crystal."], "on_the_method": {"known_error": "In our test on pyrite, in which so large a shift was set by d levels, this method put the edge of absorption over 1 eV too high."}}, "run_times": {"this_property": ["HSE06 single point with band energies (26 atoms, 75 k-points, bands at 6 k-points): 48 s on 16 vCPUs (AMD EPYC).", "r²SCAN+U single point with independent-particle optics (26 atoms, 196 k-points, 215 bands, k·p interpolation between the k-points): 1.7 min on 4 vCPUs (AMD EPYC).", "r²SCAN+U single point with independent-particle optics (26 atoms, 196 k-points, 1 k-point for the optics, 62 empty bands): 48 s on 4 vCPUs (AMD EPYC).", "Together these used 23 vCPU-minutes."]}}